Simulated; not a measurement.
{"formula": "Cs2K2HgBi2", "space_group": "R-3m", "property": "refractive index and optical absorption", "method": {"name": "r²SCAN+rVV10 by independent particles, moved to HSE06's gap, without excitons, local fields, phonons or spin–orbit coupling", "program": "dft", "known_error": "In our tests on 54 crystals with direct gaps over 1.2 eV, it missed the refractive index measured below the gap by 3% on average, while Abbe numbers were about a quarter too high, and absorption near the edge was often only half the measured."}, "notes": ["If p, d or f levels of Hg and Bi form a band edge, spin–orbit coupling mixes them, which can brighten a weak or forbidden transition, though not one that parity forbids.", "The onsets share the error of HSE06's gap. In our tests on 56 compounds of Tl, Pb or Bi, HSE06 without spin–orbit coupling missed the measured gap by 0.5 eV on average, and was usually too wide.", "The remaining notes are on the crystal's structure and ground state.", "The ground state's two gaps alone don't show whether spin–orbit coupling has inverted the bands.", "Without spin–orbit coupling, the gap in r²SCAN+rVV10 of a compound of Pb, Bi or Po can be far wider than the real one, as it is in PbTe and Bi₂Te₃.", "With spin–orbit coupling a gap in r²SCAN+rVV10 is usually too narrow, unless the bands are inverted, so it needn't be nearer the real one than the gap without."], "caution": "Some of these results are doubtful; see the notes after them.", "structure": {"cell": {"a": 6.349, "c": 29.935}, "sites": [["Cs", "6c", 0, 0, 0.3761], ["K", "6c", 0, 0, 0.2087], ["Hg", "3a", 0, 0, 0], ["Bi", "6c", 0, 0, 0.0919]], "relaxed_in": "r²SCAN+rVV10", "starting_structure": "a calculated one from the Open Quantum Materials Database"}, "values": {"refractive_index_at_long_wavelengths": 2.6, "electronic_permittivity": 6.77, "refractive_index_at_589_nm": 3.71, "refractive_index_at_589_nm_by_polarisation": {"across c": 2.71, "along c": 5.15}, "birefringence_at_long_wavelengths": 0.771, "birefringence_at_589_nm": 2.442, "abbe_number": null, "onset_of_direct_absorption_at_1_per_μm_eV": 1.6, "onset_above_band_gap_eV": 0.61, "onset_of_direct_absorption_at_10_per_μm_eV": 2.01, "direct_absorption_at_589_nm_per_μm": 14, "efficiency_of_an_ideal_solar_cell_0.5_μm_thick_by_direct_absorption_percent": 18.2}, "ground_state": {"method": "r²SCAN+rVV10", "program": "dft", "energy_above_hull_meV_per_atom": 12, "magnetic_order": "none"}, "notes_on_the_results": {"notes": ["Every transition is moved up by 0.24 eV, which makes the least direct gap 1.18 eV, as in HSE06. The band gap in HSE06 is 0.99 eV, and without phonons nothing is absorbed between the two.", "The transition across r²SCAN+rVV10's least direct gap, at Γ, is forbidden or nearly so: its Kane energy 2|p|²/m is under 0.01 eV. The first transition at that point whose mean Kane energy is 1 eV or more lies 0.44 eV higher.", "Direct absorption that is under 1 per μm, but can still matter in a thick piece, begins at the least direct gap of 1.18 eV.", "Up to 8 eV, the mean ε₂, smoothed by 0.1 eV, has peaks of 14 at 2.4 eV, 8.7 at 3.4 eV, 3.7 at 4.4 eV and 4.2 at 6.5 eV.", "Light of 589 nm lies above the direct gap, so the index there is the real part of a complex one, which we haven't tested and which can change fast with the wavelength. The mean index doesn't rise from 656 nm to 486, where it is 3.45 and 2.69, so it has no Abbe number.", "Sunlight (AM1.5G) offers 49.0 mA/cm² above the band gap of 0.99 eV, of which a film 500 nm thick on a mirror, with no reflection at its front, absorbs 29.0 by direct transitions. With only the radiative loss of a perfect absorber with that gap, a film's efficiency would be 18.2%.", "Spin–orbit coupling, which is left out, narrows the least direct gap by 0.46 eV, and may move the onsets by as much. A solar cell's efficiency could be far from this one.", "Spin–orbit coupling may invert these bands, which would make this spectrum's edge false."]}, "run_times": {"this_property": ["HSE06 single point with band energies (7 atoms, 49 k-points, bands at 3 k-points): 25 s on 16 vCPUs (Intel Xeon).", "r²SCAN+rVV10 single point with independent-particle optics (7 atoms, 108 k-points, 100 bands, k·p interpolation between the k-points): 47 s on 4 vCPUs (Intel Xeon).", "r²SCAN+rVV10 single point with independent-particle optics (7 atoms, 108 k-points, 1 k-point for the optics, 15 empty bands): 30 s on 4 vCPUs (Intel Xeon).", "Together these used 12 vCPU-minutes."]}}